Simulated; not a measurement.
{"formula": "Na3AlBr6", "space_group": "Cmc2_1", "property": "refractive index and optical absorption", "method": {"name": "r²SCAN+rVV10 by independent particles, moved to HSE06's gap, without excitons, local fields, phonons or spin–orbit coupling", "program": "dft", "known_error": "In our tests on 54 crystals with direct gaps over 1.2 eV, it missed the refractive index measured below the gap by 3% on average, while Abbe numbers were about a quarter too high, and absorption near the edge was often only half the measured."}, "notes": ["The onsets rest on HSE06's gap, which is too narrow in such halides, and leave out excitons, which lower a real edge and so take back part of that error. In our tests on five, that gap lay from 1.5 eV under the measured edge of absorption to 0.3 above it.", "The remaining notes are on the crystal's structure and ground state.", "The gap of a halide in r²SCAN+rVV10 is typically 25 to 35% too narrow, by our tests."], "caution": "The crystal's structure or ground state is in some doubt; see the notes after the results.", "values": {"refractive_index_at_long_wavelengths": 1.7, "electronic_permittivity": 2.88, "refractive_index_at_589_nm": 1.73, "refractive_index_at_589_nm_by_polarisation": {"along a": 1.72, "along b": 1.72, "along c": 1.73}, "birefringence_at_long_wavelengths": 0.009, "birefringence_at_589_nm": 0.01, "abbe_number": 34, "onset_of_direct_absorption_at_1_per_μm_eV": 4.85, "onset_above_band_gap_eV": 0.5, "onset_of_direct_absorption_at_10_per_μm_eV": 6.22, "direct_absorption_at_589_nm_per_μm": 0, "efficiency_of_an_ideal_solar_cell_0.5_μm_thick_by_direct_absorption_percent": 0.0}, "structure": {"cell": {"a": 11.686, "b": 14.802, "c": 6.959}, "sites": [["Na", "4a", 0, 0.0556, 0], ["Na", "8b", 0.2095, 0.4066, 0.1287], ["Al", "4a", 0, 0.2993, 0.7339], ["Br", "4a", 0, 0.3049, 0.4038], ["Br", "4a", 0, 0.4424, 0.8749], ["Br", "8b", 0.1567, 0.2249, 0.8631], ["Br", "8b", 0.1696, 0.0517, 0.2945]], "relaxed_in": "r²SCAN+rVV10", "starting_structure": "a calculated one from the Alexandria database"}, "ground_state": {"method": "r²SCAN+rVV10", "program": "dft", "energy_above_hull_meV_per_atom": 74, "magnetic_order": "none"}, "notes_on_the_results": {"notes": ["Every transition is moved up by 0.59 eV, which makes the least direct gap 4.35 eV, as in HSE06. That is also its band gap.", "The transition across r²SCAN+rVV10's least direct gap, at Γ, is weak: its Kane energy 2|p|²/m is 0.02 eV, as a mean over polarisations (0.07 along a, 0.00 along b and 0.00 along c). The first transition at that point whose mean Kane energy is 1 eV or more lies 0.51 eV higher.", "Direct absorption that is under 1 per μm, but can still matter in a thick piece, begins at the least direct gap of 4.35 eV.", "Some polarisation reaches 1 per μm at 4.52 eV, and at 4.87 eV all of them do, a spread of 0.36 eV. By axis, it is first reached at 4.87 eV along a, 4.87 eV along b and 4.52 eV along c.", "Up to 11 eV, the mean ε₂, smoothed by 0.1 eV, has peaks of 5.3 at 9.0 eV and 5.0 at 10.0 eV.", "The remaining notes are on the crystal's structure and ground state.", "The crystal's relaxation moved far from the starting structure."]}, "run_times": {"this_property": ["HSE06 single point with band energies (20 atoms, 8 k-points, bands at 2 k-points): 18 s on 16 vCPUs (Intel Xeon).", "r²SCAN+rVV10 single point with independent-particle optics (20 atoms, 32 k-points, 16-point k-mesh for the optics, 178 bands, k·p interpolation between the k-points): 55 s on 4 vCPUs (AMD EPYC).", "r²SCAN+rVV10 single point with independent-particle optics (20 atoms, 32 k-points, 1 k-point for the optics, 51 empty bands): 33 s on 4 vCPUs (AMD EPYC).", "Together these used 11 vCPU-minutes."]}}